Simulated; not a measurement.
{"material": "amorphous W₅₈Co₂₇Ta₁₅", "nominal_atomic_percent": {"Co": 27.0, "Ta": 15.0, "W": 58.0}, "how_its_cells_were_made": "The learned potential PET-OMat-S 1.0 cooled 6 melts of about 100 atoms (starting temperature 2700 to 3000 K) at 21 to 71 K/ps, with its pressure corrected to DFT's, to 45% of their starting temperature, and then to 300 K in a few ps. VASP, in r²SCAN at one k-point, with collinear spin from a ferromagnetic start, then relaxed each glass's atoms and volume at 0 K. So fast a quench leaves more disorder than a real glass has, and the composition may really crystallise or unmix.", "cell": "Number 5 of 6. One cell's values scatter about the glass's.", "atoms_in_the_cell": {"Co": 27, "Ta": 15, "W": 58}, "structure": {"method": "A learned potential's quench, relaxed in r²SCAN by VASP.", "cubic_cell_side_angstrom": 11.447, "positions_angstrom": {"Co": [[4.38, 5.2, 4.74], [11.02, 3.16, 4.53], [10.26, 1.34, 6.49], [4.63, 8.31, 0.78], [0.99, 2.18, 2.53], [3.37, 6.05, 0.87], [3.67, 9.29, 6.45], [7.77, 5.98, 10.6], [9.65, 3.79, 6.55], [9.71, 1.64, 3.9], [0.27, 7.13, 9.99], [11.14, 7.71, 7.24], [7.0, 7.03, 1.11], [1.92, 3.98, 1.37], [8.41, 3.69, 11.06], [0.94, 4.41, 10.53], [3.04, 2.56, 6.79], [0.04, 4.61, 2.82], [1.61, 2.2, 10.78], [7.78, 0.0, 3.56], [9.35, 9.29, 6.99], [2.09, 3.49, 8.75], [3.24, 1.22, 3.71], [7.71, 9.19, 4.65], [7.59, 9.58, 8.66], [10.2, 5.2, 10.63], [2.67, 10.2, 4.33]], "Ta": [[5.87, 1.96, 0.25], [0.01, 5.46, 8.22], [6.44, 8.67, 6.62], [0.11, 9.45, 9.34], [10.81, 3.07, 0.83], [0.87, 6.2, 0.73], [3.17, 0.33, 6.32], [4.86, 10.6, 10.97], [9.62, 7.44, 0.27], [0.65, 3.06, 6.69], [10.75, 2.76, 9.24], [3.85, 1.48, 9.37], [6.34, 3.6, 9.53], [0.76, 0.8, 4.69], [7.0, 8.64, 10.8]], "W": [[5.24, 10.76, 7.95], [5.73, 1.37, 2.88], [10.21, 0.3, 1.97], [2.55, 8.27, 10.7], [5.16, 6.47, 2.56], [2.0, 7.79, 7.83], [2.73, 10.26, 8.65], [4.77, 2.83, 5.0], [11.3, 0.48, 10.94], [9.19, 4.9, 4.3], [1.74, 7.89, 5.09], [8.82, 1.42, 10.92], [8.96, 6.4, 6.6], [5.51, 11.05, 4.92], [9.12, 5.05, 1.6], [2.4, 5.13, 6.54], [8.78, 4.74, 8.71], [4.34, 6.82, 6.68], [7.67, 11.25, 6.56], [0.19, 9.22, 0.76], [1.1, 0.79, 8.41], [8.32, 2.15, 7.97], [2.24, 10.94, 11.07], [4.42, 4.25, 7.94], [8.2, 2.44, 2.13], [5.18, 6.3, 10.55], [11.09, 7.09, 2.84], [2.41, 8.39, 2.23], [6.58, 6.46, 5.09], [6.59, 6.34, 8.27], [7.55, 2.08, 5.08], [4.67, 8.35, 8.99], [4.2, 3.76, 2.39], [10.14, 8.07, 4.95], [2.4, 5.94, 3.35], [2.11, 3.51, 4.27], [5.7, 1.78, 7.24], [6.74, 4.27, 3.55], [0.23, 9.67, 3.54], [8.17, 7.09, 3.16], [4.11, 10.57, 2.24], [1.54, 11.32, 2.11], [3.71, 3.89, 10.93], [7.4, 11.24, 1.07], [6.33, 9.33, 2.48], [6.95, 4.25, 6.55], [9.12, 9.42, 2.32], [4.53, 8.34, 4.23], [9.75, 11.35, 8.48], [2.7, 5.89, 9.44], [9.18, 7.57, 8.96], [6.92, 0.43, 9.52], [0.48, 10.07, 6.49], [9.72, 10.82, 4.91], [9.25, 10.17, 10.93], [3.27, 1.65, 1.06], [6.34, 4.6, 0.85], [0.13, 5.65, 5.3]]}}, "density": {"method": "The volume that VASP's r²SCAN gave after the learned potential's quench.", "known_error": "Against 31 measured amorphous metals it was 3% high on average, and its root-mean-square error in a change was 9%.", "g_per_cm3": 16.6}}